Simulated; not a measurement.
{"material": "amorphous SiO₂/largely crystalline HfO₂ with an oxide layer of 75% Yb and 25% Ti", "family": "dipole layers between amorphous silica and largely crystalline hafnia", "design": {"dopant": "Ti", "codopant": "Yb", "share": 75}, "added_cations_1e14_per_cm2": {"Ti": 1.81, "Yb": 5.44}, "method": "Learned potentials made this structure. NEP89 quenched the two films, and PET-MAD relaxed them, and then, with every mass set to 25 u, melted the middle of the stack at 5000 K, held it at 3200 K for 4.5 ps, cooled it to 1400 K in 9 ps and then to 100 K, and relaxed it. r²SCAN in VASP at 420 eV (PAW, Γ point, dipole correction) then relaxed it for up to 12 steps, towards 0.12 eV/Å. Atoms tagged 0 stayed where the potentials put them, and those tagged 2 moved as one body. A threshold shift is the vacuum step of a blank, which is the same stack with a layer of HfO₂, less this stack's. The learned potential is poor for open 4f shells, so it melted Lu in place of Yb, and only the DFT relaxation tells the two apart. There Yb is trivalent, with its 4f electrons held in the core, so their levels are left out of the gap. Our DFT code has no PAW file of Eu, Gd or Yb with 4f in the core, so VASP calculated these cells. The undoped ones are our DFT code's.", "check_against_measurements": "This method missed its check: for six elements, differences between mean shifts were 0.32 V off, where 0.25 was allowed and predicting no change gives 0.44. That supports a large change's direction, and not its size. The other quantities are unchecked. Measured with Ti alone, in other stacks: about +0.25 V for 1 nm of its oxide (Maeng et al., Applied Physics Letters 96, 082905, 2010). No measured shift was compared for Yb.", "limits": "There is no silicon channel, gate metal or fixed charge, and the layer was put at the interface by hand. The potentials have no explicit long-range electrostatics. PET-MAD's energies favour large dipoles more than r²SCAN's do, so it probably exaggerates differences between layers. The slab's free faces can set its gap. The melt's height is fixed by an assumed volume for each oxide, which the added thickness mostly repeats.", "note": "This is one small glass. Its step scatters from glass to glass by 0.6 to 1.2 V, depending on the layer, so only the mean of many is a prediction. A state's shares are of its weight inside VASP's PAW spheres, and another division would give other shares.", "zero_of_the_shifts": "The blank only adds HfO₂ to HfO₂, which should shift nothing, yet its vacuum step lies 0.26 ± 0.05 V from that of the stack with no layer, for an unknown cause. So the zero of these shifts is unsure by about that much, and those from the blank were mostly more negative than the measured ones. This layer's mean shift is negative from the blank and positive from the stack with no layer, so the calculation doesn't show which way it moves a threshold.", "threshold_shift_of_all_cells_V": {"mean": -0.137, "standard_error": 0.068, "cells": 126, "mean_from_the_stack_with_no_layer": 0.123}, "r2SCAN": {"vacuum_step_hafnia_less_silica_eV": -0.14, "slab_gap_eV": 2.45, "highest_filled_state_shares": {"O": 0.95, "Si": 0.0, "Hf": 0.05, "Yb": 0.0, "Ti": 0.0}, "lowest_empty_state_shares": {"O": 0.1, "Si": 0.02, "Hf": 0.01, "Yb": 0.01, "Ti": 0.85}, "threshold_shift_V": -1.651, "largest_force_left_eV_per_angstrom": 1.025, "dopants": {"Ti": {"effective_coordination_number": 4.66, "oxygen_bond_angstrom": 1.905, "share_of_its_oxygens_on_Si": 0.4, "share_of_its_oxygens_on_Hf": 0.7}, "Yb": {"effective_coordination_number": 5.27, "oxygen_bond_angstrom": 2.201, "share_of_its_oxygens_on_Si": 0.5, "share_of_its_oxygens_on_Hf": 0.61}}, "Si_O_Si_bridges": 40, "oxygens_on_one_Si": 17, "O_O_bonds": 0}, "structure_from_the_learned_potentials": {"cell_angstrom": [10.5, 10.5, 29.0], "elements": "O O Si O Si O Si O O O O Si O Si O O Si O O O O O O Si O O O O Si O O O Si Si Si O O Si O O Si O Si O O Si Si O O Si O Si Si O Si Si O O O O O O O O O O O Si O O Si Si Hf O O Hf O Hf Hf O O O O O O Hf O Hf O O O O O Hf Hf O Hf Hf O O Hf Hf O O Hf Hf Hf O O Hf O Hf O O O O O O Hf Hf O O O Hf O Hf O O O O O O O O O O O O Hf O O O Hf Hf Yb O O Yb O Ti O O O O Yb O O Ti O Yb O O Yb O Yb", "tags": "111000110001001010101111110011110111101001001100010100001011100110110101222222112212222211212222122111211211212111222212121211211121111121121121111111111111111111111", "positions_angstrom": [[7.277, 2.792, 10.474], [3.227, 5.473, 10.034], [9.698, 5.673, 11.764], [10.055, 2.446, 8.999], [4.059, 4.326, 6.049], [10.076, 6.903, 7.841], [2.07, 6.385, 10.774], [5.74, 6.326, 13.069], [9.13, 8.247, 5.962], [6.52, 6.773, 7.804], [8.006, 0.011, 5.894], [5.188, 9.502, 10.825], [5.602, 4.932, 5.983], [1.937, 6.441, 5.741], [1.466, 7.492, 9.744], [5.473, 0.71, 6.632], [5.669, 1.054, 14.443], [7.048, 4.171, 8.036], [4.717, 8.216, 16.269], [9.766, 10.467, 7.747], [9.052, 0.316, 10.211], [4.701, 9.145, 12.285], [4.233, 0.162, 10.118], [3.313, 1.309, 9.51], [6.348, 5.212, 10.548], [8.37, 0.764, 16.421], [3.003, 5.303, 5.203], [2.064, 6.485, 7.367], [8.104, 9.595, 10.735], [7.029, 4.112, 12.761], [1.596, 3.718, 9.207], [9.573, 3.671, 18.016], [3.913, 1.186, 6.476], [8.473, 0.318, 14.863], [7.479, 4.219, 9.728], [5.557, 4.912, 15.476], [0.722, 5.518, 11.159], [9.46, 9.825, 6.257], [5.468, 8.183, 9.845], [7.665, 1.368, 8.089], [1.809, 9.397, 5.999], [8.103, 8.201, 9.822], [6.841, 5.403, 6.981], [6.835, 9.361, 8.008], [10.307, 7.028, 12.847], [0.783, 2.585, 10.054], [6.793, 7.977, 8.863], [0.389, 10.054, 5.474], [3.007, 0.001, 5.766], [6.564, 3.676, 16.073], [3.948, 2.685, 5.757], [3.112, 4.194, 9.059], [1.074, 7.456, 8.202], [0.328, 6.162, 5.436], [9.141, 1.09, 8.764], [9.542, 6.713, 6.314], [1.315, 3.413, 19.373], [3.537, 4.511, 7.53], [3.98, 2.883, 9.782], [8.177, 6.519, 12.028], [8.896, 4.776, 10.458], [3.166, 1.264, 7.921], [1.465, 8.93, 7.562], [0.175, 2.737, 11.503], [2.709, 7.02, 12.074], [2.218, 7.992, 5.237], [3.732, 6.33, 14.756], [6.835, 5.59, 12.108], [8.254, 5.712, 6.201], [1.838, 1.324, 10.141], [6.946, 0.243, 7.138], [4.792, 5.336, 13.99], [9.817, 8.792, 23.359], [2.813, 2.295, 21.79], [8.062, 4.699, 23.786], [8.066, 0.884, 22.271], [9.811, 2.297, 21.788], [4.564, 0.884, 22.274], [4.632, 6.428, 16.868], [8.102, 1.12, 20.086], [2.813, 7.542, 21.774], [1.065, 9.936, 23.791], [4.596, 6.474, 20.19], [8.068, 9.941, 23.792], [9.815, 5.015, 21.971], [6.316, 8.793, 23.363], [6.314, 10.269, 21.982], [1.066, 6.13, 22.254], [4.188, 4.181, 13.112], [6.498, 3.736, 17.68], [4.562, 9.94, 23.797], [4.565, 1.161, 20.244], [9.82, 7.543, 21.771], [2.815, 3.548, 23.372], [6.314, 3.551, 23.367], [8.063, 2.255, 23.743], [1.145, 10.466, 18.498], [9.813, 3.549, 23.37], [9.816, 10.269, 21.975], [6.304, 6.366, 18.023], [6.275, 7.779, 19.587], [7.984, 5.061, 18.536], [4.566, 2.253, 23.747], [6.556, 9.09, 18.008], [9.526, 5.355, 15.052], [1.065, 0.884, 22.27], [9.855, 2.54, 19.75], [1.186, 8.829, 19.741], [1.065, 7.494, 23.73], [9.876, 7.751, 19.544], [1.065, 4.693, 23.787], [9.966, 2.199, 16.391], [9.648, 4.649, 13.122], [4.349, 8.763, 19.223], [6.315, 5.016, 21.966], [8.068, 7.5, 23.725], [6.31, 2.295, 21.787], [2.817, 5.013, 21.973], [2.87, 7.477, 19.662], [8.066, 6.133, 22.252], [6.992, 0.063, 14.296], [4.566, 4.697, 23.788], [7.982, 6.376, 20.086], [2.814, 8.791, 23.362], [9.632, 6.263, 18.088], [8.015, 10.394, 18.418], [1.06, 2.25, 23.744], [1.003, 1.086, 20.218], [2.165, 9.119, 17.263], [4.284, 3.435, 19.304], [6.317, 7.546, 21.773], [9.365, 9.428, 14.739], [7.908, 3.647, 19.918], [8.197, 8.875, 19.83], [8.12, 4.062, 15.766], [2.869, 1.06, 18.288], [4.568, 7.499, 23.725], [5.327, 1.517, 12.961], [6.096, 2.445, 19.592], [2.815, 10.267, 21.978], [1.045, 6.29, 19.999], [0.318, 6.88, 15.545], [4.565, 6.132, 22.253], [0.688, 8.994, 15.977], [0.969, 5.059, 18.109], [6.264, 1.069, 18.179], [9.932, 1.208, 18.262], [5.334, 3.054, 11.671], [0.678, 0.606, 16.205], [2.989, 2.29, 19.728], [8.148, 6.825, 14.672], [2.014, 8.659, 14.433], [0.381, 4.018, 15.856], [4.564, 0.178, 15.23], [1.75, 6.687, 13.852], [9.177, 1.672, 14.252], [2.924, 6.242, 17.887], [8.881, 7.969, 13.512], [6.079, 2.339, 15.367], [4.123, 8.81, 14.24], [9.942, 9.118, 17.822], [6.638, 10.255, 10.814], [8.806, 2.738, 12.316], [8.544, 9.221, 12.223], [4.619, 10.133, 17.582]]}, "structure_after_r2SCAN": {"cell_angstrom": [10.5, 10.5, 29.0], "elements": "O O Si O Si O Si O O O O Si O Si O O Si O O O O O O Si O O O O Si O O O Si Si Si O O Si O O Si O Si O O Si Si O O Si O Si Si O Si Si O O O O O O O O O O O Si O O Si Si Hf O O Hf O Hf Hf O O O O O O Hf O Hf O O O O O Hf Hf O Hf Hf O O Hf Hf O O Hf Hf Hf O O Hf O Hf O O O O O O Hf Hf O O O Hf O Hf O O O O O O O O O O O O Hf O O O Hf Hf Yb O O Yb O Ti O O O O Yb O O Ti O Yb O O Yb O Yb", "tags": "111000110001001010101111110011110111101001001100010100001011100110110101222222112212222211212222122111211211212111222212121211211121111121121121111111111111111111111", "positions_angstrom": [[7.418, 2.806, 10.437], [3.228, 5.507, 9.987], [9.572, 5.743, 11.652], [10.055, 2.446, 8.999], [4.059, 4.326, 6.049], [10.076, 6.903, 7.841], [2.069, 6.368, 10.767], [5.383, 6.153, 12.953], [9.13, 8.247, 5.962], [6.52, 6.773, 7.804], [8.006, 0.011, 5.894], [5.166, 9.498, 10.728], [5.602, 4.932, 5.983], [1.937, 6.441, 5.741], [1.414, 7.459, 9.756], [5.473, 0.71, 6.632], [5.327, 0.72, 14.13], [7.048, 4.171, 8.036], [4.34, 7.836, 15.883], [9.766, 10.467, 7.747], [9.058, 0.277, 10.185], [4.672, 9.036, 12.144], [4.203, 0.171, 10.068], [3.272, 1.318, 9.501], [6.26, 5.109, 10.473], [8.039, 0.648, 16.139], [3.003, 5.303, 5.203], [2.064, 6.485, 7.367], [8.066, 9.6, 10.712], [6.86, 4.024, 12.701], [1.578, 3.749, 9.237], [9.171, 3.418, 17.7], [3.913, 1.186, 6.476], [8.177, 0.159, 14.601], [7.492, 4.242, 9.69], [5.151, 4.589, 15.173], [0.773, 5.475, 11.297], [9.46, 9.825, 6.257], [5.434, 8.172, 9.77], [7.665, 1.368, 8.089], [1.809, 9.397, 5.999], [8.101, 8.194, 9.809], [6.841, 5.403, 6.981], [6.835, 9.361, 8.008], [10.073, 7.169, 12.388], [0.754, 2.614, 10.079], [6.793, 7.977, 8.863], [0.389, 10.054, 5.474], [3.007, 0.001, 5.766], [6.174, 3.367, 15.747], [3.948, 2.685, 5.757], [3.098, 4.207, 9.054], [1.074, 7.456, 8.202], [0.328, 6.162, 5.436], [9.141, 1.09, 8.764], [9.542, 6.713, 6.314], [0.928, 3.122, 18.977], [3.537, 4.511, 7.53], [3.959, 2.883, 9.724], [7.902, 6.463, 11.974], [8.904, 4.938, 10.291], [3.166, 1.264, 7.921], [1.465, 8.93, 7.562], [0.123, 2.762, 11.516], [2.722, 6.998, 12.071], [2.218, 7.992, 5.237], [3.237, 5.871, 14.496], [6.607, 5.504, 12.07], [8.254, 5.712, 6.201], [1.811, 1.353, 10.149], [6.946, 0.243, 7.138], [4.403, 5.038, 13.708], [9.415, 8.519, 22.933], [2.412, 2.022, 21.364], [7.66, 4.426, 23.36], [7.664, 0.612, 21.845], [9.41, 2.024, 21.362], [4.162, 0.612, 21.848], [4.222, 6.085, 16.521], [7.724, 0.842, 19.668], [2.412, 7.269, 21.348], [0.663, 9.664, 23.365], [4.178, 6.214, 19.771], [7.666, 9.668, 23.366], [9.414, 4.742, 21.545], [5.914, 8.52, 22.937], [5.912, 9.996, 21.556], [0.665, 5.857, 21.828], [3.988, 3.936, 12.68], [6.071, 3.421, 17.357], [4.16, 9.667, 23.371], [4.172, 0.883, 19.839], [9.418, 7.27, 21.345], [2.414, 3.275, 22.946], [5.913, 3.278, 22.941], [7.661, 1.982, 23.317], [0.778, 10.206, 18.169], [9.412, 3.276, 22.944], [9.415, 9.996, 21.549], [5.896, 6.058, 17.659], [5.873, 7.503, 19.164], [7.54, 4.73, 18.165], [4.165, 1.98, 23.321], [6.187, 8.8, 17.599], [9.089, 5.37, 15.289], [0.663, 0.611, 21.844], [9.444, 2.258, 19.37], [0.787, 8.561, 19.404], [0.663, 7.221, 23.304], [9.481, 7.52, 19.116], [0.664, 4.42, 23.361], [9.688, 2.01, 16.104], [9.532, 4.795, 13.075], [3.984, 8.47, 18.806], [5.913, 4.743, 21.54], [7.666, 7.227, 23.299], [5.908, 2.022, 21.361], [2.415, 4.74, 21.547], [2.482, 7.243, 19.244], [7.664, 5.86, 21.826], [6.72, -0.164, 14.043], [4.165, 4.424, 23.362], [7.686, 6.106, 19.629], [2.413, 8.518, 22.936], [9.135, 5.94, 17.368], [7.615, 10.13, 18.02], [0.659, 1.977, 23.318], [0.624, 0.83, 19.838], [1.88, 8.88, 16.973], [3.923, 3.172, 18.921], [5.915, 7.273, 21.347], [9.111, 9.312, 14.577], [7.489, 3.358, 19.559], [7.817, 8.606, 19.417], [7.708, 3.846, 15.476], [2.493, 0.793, 17.914], [4.167, 7.226, 23.299], [5.036, 1.258, 12.669], [5.7, 2.146, 19.196], [2.413, 9.994, 21.552], [0.56, 6.039, 19.521], [-0.126, 6.923, 15.086], [4.164, 5.859, 21.826], [0.495, 8.901, 15.572], [0.625, 4.755, 17.772], [5.868, 0.758, 17.804], [9.608, 0.955, 17.895], [5.372, 2.835, 11.494], [0.428, 0.459, 15.882], [2.615, 2.022, 19.342], [7.794, 6.716, 14.533], [1.753, 8.419, 14.147], [0.05, 3.913, 15.635], [4.234, -0.205, 14.868], [1.282, 6.388, 13.508], [8.934, 1.521, 14.038], [2.502, 5.97, 17.52], [8.666, 7.837, 13.397], [5.692, 2.033, 15.053], [3.84, 8.33, 13.81], [9.632, 8.863, 17.467], [6.598, 10.276, 10.688], [8.774, 2.841, 12.346], [8.354, 9.232, 12.221], [4.215, 9.816, 17.132]]}, "run_times": ["melt and quench of 2 cells with the learned potential PET-MAD, 64 runs (165 atoms): 2,220 to 6,643 s each on 4 vCPUs (AMD EPYC, Intel Xeon).", "r²SCAN relaxation in VASP, 127 runs (165 atoms): 1,233 to 15,288 s each on 16 vCPUs (AMD EPYC, Intel Xeon).", "HSE06 single point in VASP, 4 runs (165 atoms): 1,239 to 1,842 s each on 16 vCPUs (AMD EPYC, Intel Xeon)."]}